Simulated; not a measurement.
{"formula": "BaCaAs2", "space_group": "P-62m", "property": "spin–orbit splittings at the band edges", "method": {"name": "r²SCAN with spin–orbit coupling", "program": "dft", "known_error": "In our tests on 11 semiconductors with no atom heavier than tellurium, r²SCAN's split-off energies were typically 5% under the measured ones (in Carrier and Wei, arXiv:cond-mat/0403409), while its gaps are usually too narrow, and its spin splittings have had only one test against measurement (Sakano et al., arXiv:1205.3005)."}, "notes": ["The bands, and so the gap, were made self-consistent with spin–orbit coupling, with no atom moved."], "caution": "Some of these results are doubtful; see the notes after them.", "values": {"r²SCAN_gap_without_the_coupling_eV": 0.24, "r²SCAN_gap_with_the_coupling_eV": 0.16, "valence_top_at": "Γ", "conduction_bottom_at": "A", "valence_spin_splitting_meV": 0, "valence_spin_splitting_coefficient_α_eV_Å": 0.06, "conduction_spin_splitting_meV": 0, "conduction_spin_splitting_coefficient_α_eV_Å": "under 0.05"}, "structure": {"cell": {"a": 8.212, "c": 6.367}, "sites": [["Ba", "3f", 0.3598, 0, 0], ["Ca", "3g", 0.6858, 0, 0.5], ["As", "2e", 0, 0, 0.2081], ["As", "4h", "1/3", "2/3", 0.3069]], "relaxed_in": "r²SCAN+rVV10", "starting_structure": "a calculated one from the Open Quantum Materials Database"}, "ground_state": {"method": "r²SCAN+rVV10", "program": "dft", "energy_above_hull_meV_per_atom": 36, "magnetic_order": "none"}, "notes_on_the_results": {"notes": ["r²SCAN's gap with the coupling, 0.16 eV, is well under HSE06's with spin–orbit coupling, 0.49, which can make the spin splittings many times too large.", "Without the coupling, neither edge is a threefold level that lies clear of the other bands, so no split-off energy is given.", "Spins at the valence edge: the band's two branches lie within 1 meV of each other. Near Γ they part by 2αk, with a linear coefficient α of 0.06 eV Å along [0 0 1] and next to nothing across it. The two branches carry next to no spin.", "Spins at the conduction edge: the band's two branches lie within 1 meV of each other. Near A they have no splitting that is linear in k, or one with a coefficient under 0.05 eV Å.", "The remaining notes are on the crystal's structure and ground state.", "Another structure of this formula, one from OQMD in space group P-6m2, lies 34 meV per atom below the crystal.", "In r²SCAN+rVV10, a gap as narrow as this crystal's is often half the real one, or less."]}, "run_times": {"this_property": ["r²SCAN single point, 2 runs (12 atoms): 10 s (36 k-points) and 20 s (150 k-points) on 4 vCPUs (AMD EPYC).", "r²SCAN single point with band energies (12 atoms, 80 k-points, bands at 64 k-points): 15 s on 16 vCPUs (AMD EPYC).", "r²SCAN single point with band energies (12 atoms, 80 k-points, bands at 21 k-points): 28 s on 4 vCPUs (AMD EPYC).", "r²SCAN+SOC single point with band energies (12 atoms, 80 k-points, with a search for the band edges over many further k-points): 42 s on 16 vCPUs (AMD EPYC).", "Together these used 19 vCPU-minutes."]}}